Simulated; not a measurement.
{"formula": "Ba4As2IBr", "space_group": "P2/m", "property": "relaxed structure and formation energy", "method": {"name": "r²SCAN+rVV10", "program": "dft"}, "notes": ["A learned potential took the relaxation's first steps, and DFT finished it. No distortion of lower symmetry was looked for, except any that an order of spins or orbitals brings, so the crystal may be unstable against one.", "The values with spin–orbit coupling rest on a further run, with no atom moved. All the others leave it out.", "The hull is built from a list of measured and predicted phases of these elements, in the same method. Most of those were relaxed by a learned potential and then loosely by DFT, which in a few left the potential's cell as it was.", "A label such as Ba1 counts that element's sites, in the structure's order.", "The formation energy is relative to bcc Ba, grey As, solid I₂ and solid Br₂.", "Our list of phases has no other structure of this formula, so none was compared.", "The gap in r²SCAN+rVV10 is typically 20 to 30% too narrow, by our tests."], "structure": {"cell": {"a": 8.293, "b": 4.787, "c": 8.476, "beta": 109.05}, "sites": [["Ba", "2m", 0.2664, 0, 0.7892], ["Ba", "2n", 0.2413, 0.5, 0.2137], ["As", "1a", 0, 0, 0], ["As", "1e", 0.5, 0.5, 0], ["I", "1f", 0, 0.5, 0.5], ["Br", "1g", 0.5, 0, 0.5]], "relaxed_in": "r²SCAN+rVV10", "before_relaxation": {"source": "a calculated one from the Alexandria database", "space_group": "P2/m", "cell": {"a": 8.38, "b": 4.826, "c": 8.675, "beta": 108.75}, "sites": [["Ba", "2m", 0.2671, 0, 0.7916], ["Ba", "2n", 0.241, 0.5, 0.2116], ["As", "1a", 0, 0, 0], ["As", "1e", 0.5, 0.5, 0], ["I", "1f", 0, 0.5, 0.5], ["Br", "1g", 0.5, 0, 0.5]]}}, "values": {"formation_energy_eV_per_atom": -1.817, "energy_above_hull_meV_per_atom": 7, "cohesive_energy_eV_per_atom": 4.06, "band_gap_eV": 1.32, "gap_is_direct": true, "least_direct_gap_eV": 1.32, "density_g_per_cm3": 4.73, "volume_Å3_per_atom": 39.76, "magnetic_order": "none", "formation_energy_with_spin_orbit_eV_per_atom": -1.814, "band_gap_with_spin_orbit_eV": 1.29, "least_direct_gap_with_spin_orbit_eV": 1.29, "dimensions_of_bonding": 3, "is_polar": false, "nearest_neighbours_Å": {"Ba–As": 3.23, "Ba–Br": 3.58, "Ba–I": 3.61}, "neighbours": {"Ba1": "3 As (2 at 3.23 and 1 at 3.26 Å), 1 Br at 3.59 Å and 2 I at 3.62 Å [BaAs₃BrI₂ octahedron, angles 83 to 96°]", "Ba2": "3 As (1 at 3.23 and 2 at 3.26 Å), 2 Br at 3.58 Å and 1 I at 3.61 Å [BaAs₃Br₂I octahedron, angles 83 to 95°]", "As1": "6 Ba at 3.26 Å", "As2": "6 Ba at 3.23 Å", "I": "6 Ba (2 at 3.61 and 4 at 3.62 Å)", "Br": "6 Ba (4 at 3.58 and 2 at 3.59 Å)"}, "lowest_mixture_of_other_formulas": [{"formula": "Ba2AsBr", "space_group": "R-3m", "share_of_atoms": 0.5, "formation_energy_eV_per_atom": -1.892, "structure_is_from": "OQMD"}, {"formula": "Ba2AsI", "space_group": "R-3m", "share_of_atoms": 0.5, "formation_energy_eV_per_atom": -1.756, "structure_is_by_analogy": true}], "energy_above_that_mixture_meV_per_atom": 7}, "notes_on_the_results": {"notes": ["Through its 3 As, 2 I and 1 Br, Ba1 shares edges with 12 Ba, and corners with 6 Ba (Ba–As/Br/I–Ba 180°). Through its 3 As, 1 I and 2 Br, Ba2 shares edges with 12 Ba, and corners with 6 Ba (Ba–As/Br/I–Ba 180°).", "No moments survive from a start with parallel spins.", "The band gap is direct, at Γ. The conduction bands are as low at the zone-boundary point k = (0.5, 0.5, −0.5), to within 0.01 eV. Here k is in the reciprocal axes of the conventional cell."], "on_the_method": {"known_error": "On compounds with a large volume per atom in our tests, it missed measured formation enthalpies by 0.06 eV per atom and volumes by 1.7% on average. Its competing phases and elements may have used any of our builds. Put on one zero, their energies agreed within 0.13 meV per atom in nine of ten, but about one magnetic run in fifty ended in another state."}}, "run_times": {"relaxation_and_ground_state": ["The learned potential PET-MAD, first guess at the structure, which DFT may not use (8 atoms): 15 s on 4 vCPUs (AMD EPYC).", "r²SCAN+rVV10 single point, 2 runs (8 atoms): 15 s (16 k-points) and 21 s (32 k-points, spin-polarised) on 4 vCPUs (Intel Xeon).", "r²SCAN+rVV10 relaxation (8 atoms, 32 k-points, 5 steps): 23 s on 4 vCPUs (Intel Xeon).", "r²SCAN+rVV10 relaxation (8 atoms, 120 k-points, 4 steps): 19 s on 16 vCPUs (Intel Xeon).", "r²SCAN+rVV10 single point with band energies (8 atoms, 32 k-points, bands at 88 k-points): 21 s on 16 vCPUs (Intel Xeon).", "r²SCAN+rVV10 single point with band energies (8 atoms, 32 k-points, bands at 19 k-points): 14 s on 4 vCPUs (Intel Xeon).", "r²SCAN+rVV10+SOC single point with band energies (8 atoms, 16 k-points, bands at 11 k-points): 12 s on 16 vCPUs (Intel Xeon).", "Together these used 20 vCPU-minutes."]}}